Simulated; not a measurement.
{"film": "amorphous In–Ga–Zn oxide (In:Ga:Zn = 1:4:1)", "defect": "an oxygen vacancy", "method": "Plane-wave PAW DFT in VASP 6.6.1, with the potentials In_d, Ga_d_GW, Zn, O and H, at 450 eV, in a periodic amorphous cell of about 72 metal atoms, made self-consistent at the one k-point (¼, ¼, ¼). Each run begins with a rough one in PBEsol, which in a charged cell gives a BRMIX warning, as it starts from neutral atoms. Every run is a single point at a structure that r²SCAN relaxed in our DFT code, in a cell that a learned potential had quenched. A defect's structure is a minimum from a search about one site. It needn't be the lowest there, nor its charge the stable one. The cell has one defect for about 100 O, and a uniform background cancels any charge. Its O are matched to the perfect film's by the least movement, which also names any vacant site, and a distance from the defect is from the nearest of that site and its H. The O K edge is the absorption of X-rays by one O's 1s electron, in the dipole approximation, as the mean of three polarisations. The cell is made self-consistent, without spin, with a whole 1s electron or half of one taken from that O and from the cell, in the meta-GGA r²SCAN or LAK. With that density held, the empty levels are found at four special k-points. A line's energy is its level, plus the cost in total energy of the whole hole in the same functional, plus one constant for each method, which puts crystalline ZnO's highest peak at 537.6 eV, the median of seven published spectra, which span 1.1 eV. Lines are Gaussians, 1 eV wide at half height, and there are no vibrations or excitations of a second electron. Everything is for 528 to 548 eV. The edge is where the cross-section first reaches 0.25 Mb, the mean energy is weighted by it, and a peak is a maximum that stands out by 3% of the highest. An initial-state shift is the depth of r²SCAN's 1s level with no hole, less the mean in the perfect cell. For that, the levels of the half of the atoms that lie furthest from the defect are aligned with the perfect cell's. The O is the hydroxyl's, or at a vacancy the one within 4 Å whose level the vacancy changes most, up or down. It's compared with the O at the same site of the perfect film. A film's spectrum would be the mean over all its O. In, Ga and Zn count as bonded to O within 2.65, 2.35 and 2.5 Å, and to H within 2.45, 2.2 and 2.25, and H to O within 1.3.", "film's_making": "The film is modelled by 8 cubic, periodic and stoichiometric cells of 174 atoms, with no surface and no hydrogen of their own. A learned potential cooled each from a melt, at 10 K/ps from 1,900 to 700 K, at no pressure. r²SCAN relaxed the cells to zero pressure, though a cube keeps a shear stress of about 1 GPa, and aged them: it put a vacancy (neutral, and +2) or a proton at each O, or a hydride beside each metal atom, relaxed, undid that and relaxed again, and kept any form that was over 0.04 eV lower with no O–O or metal–metal bond. A wider search can still find lower ones. A sputtered or ALD film isn't made so, and its structure may differ.", "known_errors": "At three sites in r²SCAN with a whole hole, a 3×3×3 mesh in place of the four k-points changed the cross-section by 1% on average, and moved the edge and peaks by at most 0.1 eV, though a faint peak can come or go. No larger cell was tried, and no second code has repeated a spectrum.", "lab_check": "Six measured peaks of crystalline β-Ga₂O₃, In₂O₃ and Mg(OH)₂ were compared with our nearest ones. On the scale that we had fixed beforehand, from the highest peaks of ZnO and MgO, r²SCAN's with a whole hole were 1.0 eV off on average, or 30% of the peaks' spacing, which misses our bar of 15%. That matched different peaks of MgO, so after seeing the spectra we set the scale here on ZnO alone. On it the miss is 0.5 eV (15%) with a whole hole in either functional, which is no fresh test. Half a hole does as well on the oxides, but gives no separate first peak in the hydroxide. The heights weren't checked, and we found no measured spectrum of a film like these or of a defect.", "series": "O K edges: oxygen vacancies in amorphous In–Ga–Zn oxide (In:Ga:Zn = 1:4:1)", "cell": {"name": "cell 3, site 107", "atoms_with_no_defect": "In12 Ga48 Zn12 O102", "side_Å": 12.95, "film's_density_g/cm³": 5.53}, "charge": "0", "metals_about_the_vacant_site_in_the_perfect_film": "Ga3", "atoms_within_4_Å_of_the_defect_or_described_below,_by_their_numbers_in_this_cell,_xyz_in_Å": "the vacant site: 0.00 0.00 0.00; Ga 40: -1.41 -0.13 -0.14; Ga 55: 0.49 -0.05 1.64; Ga 23: 1.51 0.21 -1.89; O 112: 2.43 -0.57 -0.50; O 170: -2.26 1.57 0.21; O 74: 0.74 1.82 -2.02; O 129: -2.29 -1.34 0.99; O 89: -2.18 -0.57 -1.81; O 103: 0.27 -1.80 2.33; O 78: -0.55 1.08 2.78; O 135: 2.19 0.18 2.31; O 171: 0.81 -1.02 -3.04; O 108: 0.99 -3.13 -1.05; Ga 45: 2.47 -2.42 -0.30; O 91: 0.34 3.46 0.36; In 11: -0.70 3.16 -1.53; Ga 37: -1.42 -2.52 2.14; In 4: -1.99 2.45 2.19; In 8: -1.20 -1.59 -3.32; Ga 50: 3.90 0.49 0.03; O 125: 3.30 2.20 -0.25", "O": "atom 112", "is": "the most changed O within 4 Å", "neighbours_(and_how_many_O_each_metal_has)": "Ga at 1.84 Å (4 O), Ga at 1.87 Å (4 O), Ga at 1.88 Å (4 O)", "from_the_defect_Å": 2.55, "in_the_perfect_film": "Ga at 1.84 Å (4 O), Ga at 1.85 Å (4 O), Ga at 1.87 Å (4 O)", "moved_from_there_Å": 0.11, "initial-state_shift_in_r²SCAN_eV": 0.81, "of_which_the_change_from_the_perfect_film_eV": 0.43, "absorption_in_the_perfect_film": {"cross-section_in_Mb_at_every_0.5_eV_from_528_eV": {"r²SCAN, whole hole": "0.00 0.00 0.00 0.00 0.00 0.00 0.00 0.00 0.01 0.04 0.10 0.21 0.41 0.76 1.11 1.30 1.25 1.05 0.93 0.95 0.99 1.03 1.09 0.96 0.81 0.68 0.52 0.42 0.38 0.35 0.31 0.29 0.29 0.29 0.29 0.31 0.34 0.38 0.40 0.40 0.38", "r²SCAN, half a hole": "0.00 0.00 0.00 0.00 0.00 0.00 0.00 0.01 0.03 0.06 0.11 0.19 0.33 0.51 0.72 0.91 1.02 1.07 1.06 1.03 1.09 1.31 1.42 1.32 1.22 1.04 0.77 0.62 0.56 0.47 0.41 0.39 0.37 0.35 0.36 0.39 0.42 0.45 0.47 0.46 0.41", "LAK, whole hole": "0.00 0.00 0.00 0.00 0.00 0.00 0.00 0.00 0.01 0.04 0.11 0.22 0.43 0.76 1.10 1.28 1.19 1.01 0.92 0.93 0.96 0.99 1.03 0.91 0.78 0.66 0.50 0.40 0.37 0.35 0.31 0.28 0.28 0.29 0.28 0.31 0.34 0.37 0.38 0.39 0.37"}, "peaks_in_eV_(and_Mb)": {"r²SCAN, whole hole": "535.6 (1.31), 538.9 (1.09)", "r²SCAN, half a hole": "536.7 (1.08), 538.9 (1.42), 547.1 (0.47)", "LAK, whole hole": "535.5 (1.28), 538.9 (1.03)"}, "edge_eV": {"r²SCAN, whole hole": 533.63, "r²SCAN, half a hole": 533.75, "LAK, whole hole": 533.59}, "mean_energy_eV": {"r²SCAN, whole hole": 539.12, "r²SCAN, half a hole": 539.67, "LAK, whole hole": 539.08}}, "absorption_with_the_defect": {"cross-section_in_Mb_at_every_0.5_eV_from_528_eV": {"r²SCAN, whole hole": "0.00 0.00 0.00 0.00 0.00 0.00 0.00 0.00 0.01 0.06 0.18 0.34 0.52 0.80 1.14 1.24 1.16 1.12 1.13 1.10 1.02 0.98 0.92 0.82 0.70 0.58 0.47 0.37 0.31 0.33 0.32 0.31 0.32 0.28 0.24 0.24 0.25 0.28 0.32 0.35 0.37", "r²SCAN, half a hole": "0.00 0.00 0.00 0.00 0.00 0.00 0.00 0.01 0.04 0.10 0.18 0.28 0.39 0.60 0.86 0.99 1.01 1.05 1.21 1.29 1.28 1.31 1.31 1.20 1.05 0.92 0.71 0.51 0.46 0.45 0.42 0.43 0.39 0.32 0.29 0.29 0.31 0.34 0.38 0.41 0.38", "LAK, whole hole": "0.00 0.00 0.00 0.00 0.00 0.00 0.00 0.00 0.02 0.07 0.19 0.35 0.52 0.80 1.13 1.20 1.12 1.09 1.11 1.06 0.98 0.94 0.87 0.79 0.67 0.55 0.45 0.36 0.30 0.32 0.32 0.31 0.30 0.26 0.23 0.24 0.25 0.28 0.31 0.34 0.36"}, "peaks_in_eV_(and_Mb)": {"r²SCAN, whole hole": "535.4 (1.25)", "r²SCAN, half a hole": "538.8 (1.32)", "LAK, whole hole": "535.3 (1.21)"}, "edge_eV": {"r²SCAN, whole hole": 533.22, "r²SCAN, half a hole": 533.36, "LAK, whole hole": 533.19}, "mean_energy_eV": {"r²SCAN, whole hole": 538.77, "r²SCAN, half a hole": 539.27, "LAK, whole hole": 538.75}}, "change_from_the_perfect_film_eV": {"edge": {"r²SCAN, whole hole": -0.41, "r²SCAN, half a hole": -0.39, "LAK, whole hole": -0.4}, "mean energy": {"r²SCAN, whole hole": -0.35, "r²SCAN, half a hole": -0.4, "LAK, whole hole": -0.34}}, "run_times": ["r²SCAN ground state, with core levels and field gradients, in VASP, 2 runs (173 to 174 atoms): 534 to 761 s each on 16 vCPUs (AMD EPYC, Intel Xeon).", "r²SCAN single point with a core hole, and its absorption at that density, in VASP, 2 runs (173 to 174 atoms): 2,454 to 3,995 s each on 16 vCPUs (AMD EPYC).", "r²SCAN single point with half a core hole, and its absorption at that density, in VASP, 2 runs (173 to 174 atoms): 2,578 to 3,711 s each on 16 vCPUs (AMD EPYC, Intel Xeon).", "LAK single point with a core hole, and its absorption at that density, in VASP, 2 runs (173 to 174 atoms): 2,528 to 3,638 s each on 16 vCPUs (AMD EPYC, Intel Xeon).", "LAK ground state, with core levels and field gradients, in VASP, 2 runs (173 to 174 atoms): 874 to 938 s each on 16 vCPUs (AMD EPYC)."]}